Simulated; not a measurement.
{"formula": "Cs6PbF8", "space_group": "R-3", "property": "spin–orbit splittings at the band edges", "method": {"name": "r²SCAN with spin–orbit coupling", "program": "dft", "known_error": "In our tests on 11 semiconductors with no atom heavier than tellurium, r²SCAN's split-off energies were typically 5% under the measured ones (in Carrier and Wei, arXiv:cond-mat/0403409), while its gaps are usually too narrow, and its spin splittings have had only one test against measurement (Sakano et al., arXiv:1205.3005)."}, "notes": ["The bands, and so the gap, were made self-consistent with spin–orbit coupling, with no atom moved.", "The crystal has an inversion, which with time reversal keeps every level twofold, so no band's spins are split.", "Coordinates of k are in the reciprocal axes of the conventional cell.", "The remaining notes are on the crystal's structure and ground state.", "Without spin–orbit coupling, the gap in r²SCAN of a halide of Tl or Pb is typically about 10% too narrow.", "With spin–orbit coupling a gap in r²SCAN is usually too narrow, so it needn't be nearer the real one than the gap without."], "structure": {"cell": {"a": 8.543, "c": 17.913}, "sites": [["Cs", "18f", 0.0207, 0.4117, 0.9129], ["Pb", "3a", 0, 0, 0], ["F", "6c", 0, 0, 0.3388], ["F", "18f", 0.0102, 0.2422, 0.0789]], "relaxed_in": "r²SCAN", "starting_structure": "a calculated one from the Alexandria database"}, "values": {"r²SCAN_gap_without_the_coupling_eV": 5.3, "r²SCAN_gap_with_the_coupling_eV": 4.83, "valence_top_at": "zone-boundary point k = (0.5, 0, 0.5)", "conduction_bottom_at": "zone-boundary point k = (0, 0, 1.5)", "valence_spin_splitting_meV": 0, "valence_spin_splitting_coefficient_α_eV_Å": 0, "conduction_spin_splitting_meV": 0, "conduction_spin_splitting_coefficient_α_eV_Å": 0}, "ground_state": {"method": "r²SCAN", "program": "dft", "energy_above_hull_meV_per_atom": 36, "magnetic_order": "none"}, "notes_on_the_results": {"notes": ["Without the coupling, neither edge is a threefold level that lies clear of the other bands, so no split-off energy is given."]}, "run_times": {"this_property": ["r²SCAN+SOC single point with band energies (15 atoms, 3×3×3 k-mesh, with a search for the band edges over many further k-points): 10 s on 16 vCPUs (AMD EPYC)."]}}